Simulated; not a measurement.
{"formula": "AuGeS", "space_group": "Amm2", "property": "Bader charges", "method": {"name": "r²SCAN, with Bader's analysis of the density", "program": "our DFT code", "known_error": "In our tests on over 100 crystals, our DFT code's and VASP's mean charges of an element differed by 0.01 e in the median, and by about 0.3 e at most, in perchlorates, where our DFT code's match a calculation with all the electrons."}, "notes": ["A Bader charge is not an oxidation state: in a salt it's usually smaller, and in an alloy it also counts how the atoms share the space.", "Our own script averages the atoms' charges, and gives any maximum of the density on a bond between two like atoms of a non-metal or metalloid to those atoms.", "Electrons between the atoms, as in an electride, count as an atom's unless the density has a maximum there.", "The values leave out spin–orbit coupling."], "structure": {"cell": {"a": 3.918, "b": 3.377, "c": 9.887}, "sites": [["Au", "2a", 0, 0, 0], ["Ge", "2b", 0.5, 0, 0.1534], ["S", "2b", 0.5, 0, 0.8153]], "relaxed_in": "r²SCAN", "starting_structure": "a calculated one from the Alexandria database"}, "values": {"mean_charges_e": {"Au": -0.18, "Ge": 0.9, "S": -0.71}, "mean_basin_volumes_Å3": {"Au": 25.6, "Ge": 16.3, "S": 23.6}}, "ground_state": {"method": "r²SCAN", "program": "our DFT code", "energy_above_hull_meV_per_atom": 92, "magnetic_order": "none"}, "run_times": {"this_property": ["Our DFT code, r²SCAN single point with Bader charges (3 atoms, 3,300 k-points): 41 s on 4 vCPUs (Intel Xeon)."]}}